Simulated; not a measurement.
{"formula": "Fe2MnAl", "space_group": "I4mm", "property": "electric field gradients and quadrupole couplings", "method": {"name": "r²SCAN", "program": "dft", "known_error": "In our tests on 74 crystals, none a known magnet or with a U, 83 quadrupole couplings lay typically 10% from the measured ones, but small ones can be far off, and in four salts with nearly degenerate d orbitals Fe's Mössbauer splittings were mostly 1.6 to 3 times too large."}, "notes": ["The gradients are for atoms at rest. Vzz is the tensor's principal value of largest size. A coupling is the size of eQVzz/h, for the isotope's tabulated quadrupole moment Q (Stone, IAEA, INDC(NDS)-0833, 2021).", "The gradients are those of the magnetic state, whose order, uneven filling of the orbitals or slight distortion can give a site a gradient or an asymmetry that the structure's symmetry forbids. Where it makes a site's atoms differ, the largest is given. An NQR line leaves out the hyperfine field of that order, which would split it.", "The remaining notes are on the crystal's structure and ground state.", "r²SCAN puts the magnetic metals Cr, Fe and Co too low in energy beside many of their compounds, so one that has been made can seem unstable, most of all where that element is among its competing phases.", "A non-collinear magnetic order, of which none was calculated, may be lower.", "r²SCAN can give a metal moments that are too large, or that the real one lacks, and can choose the wrong order."], "caution": "Some of these results are doubtful; see the notes after them.", "structure": {"cell": {"a": 3.622, "c": 7.716}, "sites": [["Fe", "4b", 0, 0.5, 0], ["Mn", "2a", 0, 0, 0.2472], ["Al", "2a", 0, 0, 0.7484]], "relaxed_in": "r²SCAN", "starting_structure": "a calculated one from the Materials Project"}, "values": {"sites": {"Fe": {"Vzz_1e21_V_per_m2": -1.5, "asymmetry": 0.72}, "Mn": {"Vzz_1e21_V_per_m2": -3.09, "asymmetry": 0.0, "isotope": "55Mn", "quadrupole_coupling_size_MHz": 24.7, "highest_NQR_line_MHz": 7.4}, "Al": {"Vzz_1e21_V_per_m2": -0.57, "asymmetry": 0.0, "Vzz_axis": "along c", "isotope": "27Al", "quadrupole_coupling_size_MHz": 2.02, "highest_NQR_line_MHz": 0.605}}}, "ground_state": {"method": "r²SCAN", "program": "dft", "energy_above_hull_meV_per_atom": 80, "magnetic_order": "antiferromagnetic"}, "notes_on_the_results": {"notes": ["By Löwdin's projections, Al's p orbital along the axis of Vzz holds 1.02 electrons, and the two across it 0.91 each on average. These counts move charge from anions to cations, so they compare only between sites with like neighbours, and to about 0.03 electron. So small an imbalance says little about the gradient.", "At Fe and Mn, a coarser mesh of k-points may change the gradient by up to a quarter, or by 0.04 × 10²¹ V/m² where it is small.", "The remaining notes are on the crystal's structure and ground state.", "The crystal's structure is within 0.1 Å of space group I4/mmm.", "The crystal's relaxation began in space group Fm-3m with 4 atoms in the primitive cell, and didn't keep that symmetry.", "Another structure of this formula, one from the Materials Project in space group F-43m, lies 71 meV per atom below the crystal."]}, "run_times": {"this_property": ["r²SCAN single point with electric field gradients, 2 runs (8 atoms, spin-polarised): 71 s (1,960 k-points) and 76 s (4,046 k-points) on 16 vCPUs (AMD EPYC).", "r²SCAN single point (8 atoms, 968 k-points, spin-polarised): 98 s on 4 vCPUs (AMD EPYC).", "Together these used 46 vCPU-minutes."]}}